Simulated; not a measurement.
{"formula": "MgO", "space_group": "Fm-3m", "property": "sound speeds, the Debye temperature, and rough estimates of the thermal conductivity", "method": {"name": "Christoffel's equation for sound, starting from the crystal as relaxed in PBEsol", "program": "dft", "run_in": "PBEsol", "by_quantity": ["Debye temperature, longitudinal speed of sound, transverse speed of sound: PBEsol, from the elastic constants"], "in_general": "The elastic constants, from strained cells in the ground state's own method, give the speeds and the Debye temperature. Cahill's model gives the conductivity of a glass, and Slack's formula a rough one for the crystal, with no scattering calculated and the anharmonicity guessed from Poisson's ratio. In our test on 51 measured crystals, with r²SCAN's elastic constants, Slack's was typically off by a factor of 2.6, either way. The ground state's own program gives the stresses. Our own scripts fit the elastic constants to them, and apply the published formulas."}, "structure": {"cell": {"a": 4.214}, "sites": [["Mg", "4a", 0, 0, 0], ["O", "4b", 0.5, 0.5, 0.5]], "relaxed_in": "PBEsol", "starting_structure": "a measured one from the Crystallography Open Database"}, "values": {"longitudinal_sound_speed_of_a_polycrystal_in_km/s": 9.53, "shear_sound_speed_of_a_polycrystal_in_km/s": 5.92, "Debye_mean_of_the_sound_speeds_in_km/s": 6.51, "highest_sound_speed_in_any_direction_in_km/s": 9.9, "lowest_sound_speed_in_any_direction_in_km/s": 5.33, "acoustic_impedance_of_a_polycrystal_in_MRayl": 34.1, "Debye_temperature_from_the_elastic_constants_in_K": 920, "least_lattice_thermal_conductivity_at_300_K_by_Cahill's_model_in_W/(m_K)": 1.71, "lattice_thermal_conductivity_at_300_K_by_Slack's_formula_in_W/(m_K)": 151.7}, "notes_on_the_results": {"notes": ["Sound, from the elastic constants by the DFT code's PBEsol: in a polycrystal 9.53 km/s lengthwise and 5.92 in shear, from a bulk modulus of 158 GPa, a shear modulus of 126 GPa and a density of 3.58 g/cm³. Its acoustic impedance is 34.1 MRayl.", "The three waves' speeds in km/s are 9.06, 6.36 and 6.36 along a. Over all directions they range from 5.33 to 9.90.", "Debye temperature: 920 K, from a mean speed of 6.51 km/s, which is over the single crystal's directions and weights the slowest waves most.", "Cahill's model gives 1.71 W/(m K) at 300 K for the conductivity that its lattice would have as a glass, which is roughly the least that it could have.", "Slack's formula gives 150 W/(m K) at 300 K, for 2 atoms in the primitive cell and a Grüneisen parameter of 1.23, which is only guessed from Poisson's ratio, 0.19. No scattering of phonons was calculated."]}, "run_times": {"this_calculation": ["PBEsol relaxation in a fixed cell for the elastic constants, 2 runs (2 atoms, 10×10×10 k-mesh, 1 step): 6 s each on 4 vCPUs (Intel Xeon)."]}}